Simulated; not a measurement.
{"title": "Infrared bands before and after a step. First ligand exchange, on hydroxylated wurtzite ZnO(0001), with 5.6 bridging OH per nm²: MoO₂Cl₂ binds at O–H and loses Cl as HCl", "sort": "first ligand exchange", "process": "Steps of this sort occur in a precursor's half-cycle of atomic layer deposition. These molecules and this surface are one of many combinations that were calculated for comparison, and need not be a working process.", "equation": "O–H* + MoO₂Cl₂ → O–MoO₂Cl* + HCl", "notation": "A star marks what is bound to the surface.", "surface": "hydroxylated wurtzite ZnO(0001), with 5.6 bridging OH per nm²", "molecules": ["MoO₂Cl₂, dichlorodioxomolybdenum", "HCl, hydrogen chloride"], "series": [{"series": "on several surfaces: MoO₂Cl₂ binds at X–H and loses Cl as HCl", "what_changes": "the surface", "here": "hydroxylated wurtzite ZnO(0001), with 5.6 bridging OH per nm²"}], "method": {"structures": "The slab was cut from the bulk crystal, with 4 bilayers, of which the lowest 2 are held. It has one OH for every two top Zn, at places that were sought with the learned potential PET-MAD and ranked in r²SCAN+rVV10. Its back has H on half of the O, which fills its bands. The cell has r²SCAN+rVV10's own lattice constants. The slab is undoped, so the field of the crystal's spontaneous polarisation isn't screened by carriers. A learned potential (or in a few steps a rule) proposed the step's product, and r²SCAN+rVV10 in our DFT code relaxed it and the surface before the step. Lower forms may exist. The periodic cell is 11.17 by 11.17 Å at 120°, with about 10 Å of vacuum along z. For this record each method relaxed all but the 54 held atoms again, in that same cell, by our quasi-Newton optimiser on VASP's forces, to 0.015 eV/Å unless a doubt says otherwise.", "dft": "Plane-wave PAW DFT in VASP 6.6.1, with a cutoff of 520 eV, the Γ point alone, Gaussian smearing of 0.01 eV, a dipole correction, and no spin unless a note says so. A value is r²SCAN+rVV10's unless it names another method.", "vibrations": "Each method's force constants are from central differences of its forces, at ±0.03 Å, or ±0.015 Å for an H on C, N, O, F or another H. Only the atoms whose positions are listed move: the added and the reacting groups, some other groups whose bond to H the step stretches, shortens or turns, and some of the atoms that hold them. The others are held in place, and atoms that a translation of the slab relates share their constants.", "bands": "A band gathers nearby modes with one assignment, and gives their summed intensity and their mean wavenumber, weighted by the intensities of r²SCAN+rVV10's modes. Another method's modes, and those with every moving H replaced by D, are matched by overlap, and left out where that is poor. Modes under 300 cm⁻¹ aren't given, nor the slab's own, nor most that are dark because like groups move out of phase. A band's coupling is the kinetic energy that the held neighbours would have as free masses, as a share of its own. It's stated from 4%, where the band is less sure, and the band is left out from 8%, or from 30% for a ligand's own motion. Some that are given still lie among the slab's own phonons, and would mix with them.", "assignments": "Our code makes the assignments, by each bond's share of the potential energy and the bends' kinetic energies. Shares are rough for bends, and for bonds in a ring or a bridge, so a name with a share under half is unsure too. “On” lists a group's bonded neighbours, and a dash says nothing of a bond's order. Symmetric and antisymmetric compare a bridge's bonds to like atoms, and otherwise the like bonds of the atom that is named first. A skeletal bend changes the directions of the named atom's bonds to heavy atoms. Its share is scaled down above 1100 cm⁻¹, where such motion is mostly recoil. A group is called hydrogen-bonded if its H points towards a C, N, O or F within 2.2 Å, and weakly so within 2.6 Å. Those limits are 2.3 and 2.9 Å for a heavier chalcogen or halogen, and 1.8 and 2.05 Å for a hydride. A force constant is the Cartesian one between the bond's two atoms, along the bond, and not a valence one.", "intensities": "An intensity is the usual double-harmonic one, per mole of cells, for only the named directions of the field. The normal one is from the slope of the whole cell's dipole, so it includes the slab's screening, and is that for a field in the vacuum. That slope is found from the forces in fields of ±0.1 V/Å in PBEsol, and otherwise from the displacements. The in-plane one sums both directions, from PBEsol's Born charges by perturbation theory, with no dipole correction. These are rough on so few k-points, and what their sum misses zero by is taken off the slab's own heavy atoms.", "anharmonicity": "“With anharmonicity” is an estimate for stretches of H, which takes each bond as a Morse oscillator whose exponent is from DFT's forces at ±0.06 Å, with one exponent for all of a carbon's H. It's rough for hydrogen-bonded groups."}, "known_errors": ["Against 27 measured bands of groups on oxides and nitrides, mostly as powders or films, r²SCAN+rVV10's wavenumbers (with anharmonicity for stretches of H, and otherwise harmonic) are a median 1.5% off, or 27 cm⁻¹, with 11 too high. 25 are within 6%, and the worst is 9% off. Of 24 differences of 20 cm⁻¹ or more between like bands, 19 have the right sign, and their median error is 60%. 2 more measured bands couldn't be matched with a calculated one. 1 hadn't finished, and couldn't turn the verdict. That missed our marks, which were a median of 2.5%, nine in ten within 6%, four signs in five, and differences to 50%.", "Intensities weren't checked on surfaces. In 21 measured bands of 8 small gases, r²SCAN+rVV10's are a median 18% off, and lie between 0.7 and 1.6 times the measured ones, which are themselves unsure by 10 to 20%.", "The former's intensities of over 10 km/mol changed by a median of under 1% (at most 87%).", "The former's intensities of over 10 km/mol changed by a median 3% (at most 25%).", "Wavenumbers are unscaled, and are for this one structure at rest, with its periodic images moving in phase. Overtones, Fermi resonances, line widths, temperature, other conformers and sites, and coupling to groups that are held are all left out."], "before_the_step": {"moving_atoms": "H₃O₃", "modes_given": "8 of 18", "bands": [{"assignment": "O–H stretch of OH on three Zn", "at": "O103 O105 O106", "modes": 3, "harmonic_per_cm": {"r²SCAN+rVV10": 3798, "rev-vdW-DF2": 3668, "PBEsol": 3704}, "with_anharmonicity_per_cm": 3607, "harmonic_with_D_per_cm": 2765, "in_plane_intensity_km_per_mol": {"PBEsol": 1.4}, "bond_Å": {"r²SCAN+rVV10": 0.961, "rev-vdW-DF2": 0.972, "PBEsol": 0.971}, "force_constant_eV_per_Å2": 50.1}, {"assignment": "bend of OH on three Zn", "at": "O103 O105 O106", "modes": 4, "harmonic_per_cm": {"r²SCAN+rVV10": 590, "rev-vdW-DF2": 582, "PBEsol": 579}, "range_per_cm": [547, 593], "harmonic_with_D_per_cm": 442}, {"assignment": "bend of OH on three Zn", "at": "O103 O105 O106", "coupling_percent": 6, "modes": 1, "harmonic_per_cm": {"r²SCAN+rVV10": 437, "rev-vdW-DF2": 412, "PBEsol": 415}, "harmonic_with_D_per_cm": 345, "normal_intensity_km_per_mol": {"r²SCAN+rVV10": 0.0, "rev-vdW-DF2": 0.0, "PBEsol": 0.0}}], "strongest_left_out_for_their_coupling": ["symmetric Zn–O stretch of OH on three Zn"], "agreement": "rev-vdW-DF2's wavenumbers lie a mean 3.5% below r²SCAN+rVV10's, and it agrees on the order of 1 of 1 pair of bands 20 to 200 cm⁻¹ apart. PBEsol's wavenumbers lie a mean 3.1% below r²SCAN+rVV10's, and it agrees on the order of 1 of 1 pair of bands 20 to 200 cm⁻¹ apart.", "positions_Å": "O103 -0.31 9.63 15.46; O105 -0.31 3.18 15.46; O106 -0.31 6.41 15.46; H109 -0.45 9.64 16.41; H111 -0.45 3.19 16.41; H112 -0.45 6.42 16.41"}, "after_the_step": {"moving_atoms": "MoZn₄H₂O₅Cl", "modes_given": "13 of 39", "bands": [{"assignment": "O–H stretch of weakly hydrogen-bonded OH on three Zn", "at": "O105", "modes": 1, "harmonic_per_cm": {"r²SCAN+rVV10": 3787, "rev-vdW-DF2": 3651, "PBEsol": 3661}, "with_anharmonicity_per_cm": 3595, "harmonic_with_D_per_cm": 2758, "bond_Å": {"r²SCAN+rVV10": 0.963, "rev-vdW-DF2": 0.973, "PBEsol": 0.974}, "force_constant_eV_per_Å2": 49.5, "hydrogen_bond": "2.70 Å from H to Cl"}, {"assignment": "O–H stretch of OH on Mo and Zn", "at": "O103", "modes": 1, "harmonic_per_cm": {"r²SCAN+rVV10": 3740, "rev-vdW-DF2": 3614, "PBEsol": 3644}, "with_anharmonicity_per_cm": 3552, "harmonic_with_D_per_cm": 2722, "normal_intensity_km_per_mol": {"r²SCAN+rVV10": 0.3, "rev-vdW-DF2": 0.2, "PBEsol": 0.2}, "bond_Å": {"r²SCAN+rVV10": 0.966, "rev-vdW-DF2": 0.977, "PBEsol": 0.976}, "force_constant_eV_per_Å2": 48.0}, {"assignment": "Mo–O stretch of O on Mo", "at": "O116", "modes": 1, "harmonic_per_cm": {"r²SCAN+rVV10": 1004, "rev-vdW-DF2": 973, "PBEsol": 989}, "harmonic_with_D_per_cm": 1003, "in_plane_intensity_km_per_mol": {"PBEsol": 0.2}, "bond_Å": {"r²SCAN+rVV10": 1.69, "rev-vdW-DF2": 1.702, "PBEsol": 1.694}, "force_constant_eV_per_Å2": 49.4}, {"assignment": "bend of OH on Mo and Zn", "at": "O103", "modes": 1, "harmonic_per_cm": {"r²SCAN+rVV10": 894, "rev-vdW-DF2": 879, "PBEsol": 874}, "harmonic_with_D_per_cm": 669}, {"assignment": "symmetric Mo–O stretch of O on Mo and Zn", "at": "O106 O117", "modes": 1, "harmonic_per_cm": {"r²SCAN+rVV10": 848, "rev-vdW-DF2": 819, "PBEsol": 832}, "harmonic_with_D_per_cm": 851, "bond_Å": {"r²SCAN+rVV10": 1.784, "rev-vdW-DF2": 1.794, "PBEsol": 1.787}, "force_constant_eV_per_Å2": 31.2}, {"assignment": "antisymmetric Mo–O stretch of O on Mo and Zn", "at": "O106 O117", "modes": 1, "harmonic_per_cm": {"r²SCAN+rVV10": 821, "rev-vdW-DF2": 795, "PBEsol": 806}, "harmonic_with_D_per_cm": 823, "normal_intensity_km_per_mol": {"r²SCAN+rVV10": 0.6, "rev-vdW-DF2": 0.6, "PBEsol": 0.9}, "bond_Å": {"r²SCAN+rVV10": 1.784, "rev-vdW-DF2": 1.794, "PBEsol": 1.787}, "force_constant_eV_per_Å2": 31.2}, {"assignment": "bend of OH on three Zn", "at": "O105", "modes": 1, "harmonic_per_cm": {"r²SCAN+rVV10": 703, "rev-vdW-DF2": 694, "PBEsol": 704}, "harmonic_with_D_per_cm": 533, "normal_intensity_km_per_mol": {"r²SCAN+rVV10": 0.1, "rev-vdW-DF2": 0.1, "PBEsol": 0.1}}, {"assignment": "bend of OH on Mo and Zn", "at": "O103", "share_percent": 63, "mixed_with": "Mo–O stretch of OH on Mo and Zn (27%)", "modes": 1, "harmonic_per_cm": {"r²SCAN+rVV10": 516, "rev-vdW-DF2": 504, "PBEsol": 508}}, {"assignment": "bend of OH on three Zn", "at": "O105", "share_percent": 51, "mixed_with": "bend of OH on Mo and Zn (27%); Mo–O stretch of OH on Mo and Zn (16%)", "modes": 1, "harmonic_per_cm": {"r²SCAN+rVV10": 502, "rev-vdW-DF2": 491, "PBEsol": 489}}, {"assignment": "Mo–O stretch of OH on Mo and Zn", "at": "O103", "share_percent": 58, "mixed_with": "skeletal bend at Zn on four O (17%)", "modes": 1, "harmonic_per_cm": {"r²SCAN+rVV10": 484, "rev-vdW-DF2": 467, "PBEsol": 471}, "normal_intensity_km_per_mol": {"r²SCAN+rVV10": 0.0, "rev-vdW-DF2": 0.0, "PBEsol": 0.0}, "bond_Å": {"r²SCAN+rVV10": 2.041, "rev-vdW-DF2": 2.055, "PBEsol": 2.042}, "force_constant_eV_per_Å2": 8.6}, {"assignment": "Zn–O stretch of O on Mo and Zn", "at": "O106 O117", "modes": 2, "harmonic_per_cm": {"r²SCAN+rVV10": 424, "rev-vdW-DF2": 404, "PBEsol": 417}, "range_per_cm": [419, 432], "by_field_per_cm": {"normal": 430, "in_plane": 421}, "harmonic_with_D_per_cm": 424, "bond_Å": {"r²SCAN+rVV10": 1.979, "rev-vdW-DF2": 1.994, "PBEsol": 1.972}, "force_constant_eV_per_Å2": 4.7}, {"assignment": "Zn–O stretch of OH on Mo and Zn", "at": "O103", "modes": 1, "harmonic_per_cm": {"r²SCAN+rVV10": 354, "rev-vdW-DF2": 336, "PBEsol": 347}, "harmonic_with_D_per_cm": 343, "bond_Å": {"r²SCAN+rVV10": 2.075, "rev-vdW-DF2": 2.093, "PBEsol": 2.068}, "force_constant_eV_per_Å2": 2.5}], "strongest_left_out_for_their_coupling": ["symmetric Zn–O stretch of OH on three Zn"], "agreement": "rev-vdW-DF2's wavenumbers lie a mean 3.1% below r²SCAN+rVV10's, and it agrees on the order of 19 of 19 pairs of bands 20 to 200 cm⁻¹ apart. PBEsol's wavenumbers lie a mean 2.0% below r²SCAN+rVV10's, and it agrees on the order of 19 of 19 pairs of bands 20 to 200 cm⁻¹ apart.", "positions_Å": "Zn92 0.93 8.07 14.10; Zn94 0.78 4.71 14.41; Zn97 -1.99 9.56 14.12; Zn102 -2.01 6.40 14.06; O103 -1.93 9.27 16.17; O105 -0.32 3.06 15.45; O106 -1.91 6.52 16.04; H111 -0.35 3.30 16.38; H112 -2.83 9.19 16.51; Mo115 -0.77 7.69 16.74; O116 -0.84 7.77 18.43; O117 0.61 8.53 16.00; Cl119 0.91 5.68 16.67"}, "difference_spectrum": {"about": "r²SCAN+rVV10's harmonic spectrum of the moving groups alone, after the step less before, for a field along the normal, with Gaussian lines 20 cm⁻¹ wide at half height. These are its largest peaks above 1070 cm⁻¹ that come from the bands given, each as the km/mol of one line of the same height. A band that only shifts makes a loss beside a gain, though one of the two can be too low or too weak to be listed. Gases aren't included. Nor are any groups that were held, whose intensities can change by as much or more, as an adsorbate screens or turns them.", "peaks": [{"per_cm": 3804, "mostly": "O–H stretch of OH on three Zn"}, {"per_cm": 3785, "mostly": "O–H stretch of weakly hydrogen-bonded OH on three Zn"}], "held_groups": "By PBEsol's forces in fields of ±0.1 V/Å, and with each bond as a local mode, the held bonds' stretches' summed normal intensity goes from 5 to 24 km/mol for 3 O–H."}, "run_times": ["r²SCAN+rVV10 relaxation in VASP, after a rough warm-up in PBEsol, 2 runs (114 to 117 atoms): 1,413 to 3,458 s each on 32 vCPUs (AMD EPYC, Intel Xeon).", "r²SCAN+rVV10 force constants and dipole derivatives by finite differences in VASP, after a rough warm-up in PBEsol, 5 runs (114 to 117 atoms): 4,247 to 13,594 s each on 32 vCPUs (AMD EPYC, Intel Xeon).", "rev-vdW-DF2 relaxation in VASP, after a rough warm-up in PBEsol, 2 runs (114 to 117 atoms): 2,090 to 3,243 s each on 16 vCPUs (AMD EPYC).", "rev-vdW-DF2 force constants and dipole derivatives by finite differences in VASP, after a rough warm-up in PBEsol, 4 runs (114 to 117 atoms): 3,088 to 15,530 s each on 16 vCPUs (AMD EPYC, Intel Xeon).", "PBEsol relaxation in VASP, after a rough warm-up in PBEsol, 2 runs (114 to 117 atoms): 740 to 3,206 s each on 16 vCPUs (AMD EPYC).", "PBEsol force constants and dipole derivatives by finite differences in VASP, after a rough warm-up in PBEsol, 4 runs (114 to 117 atoms): 1,697 to 10,258 s each on 16 vCPUs (AMD EPYC, Intel Xeon).", "PBEsol Born charges by perturbation theory in VASP, after a rough warm-up in PBEsol, 2 runs (114 to 117 atoms): 5,021 to 11,475 s each on 16 vCPUs (Intel Xeon).", "PBEsol forces in two fields along the normal in VASP, after a rough warm-up in PBEsol, 2 runs (114 to 117 atoms): 818 to 874 s each on 16 vCPUs (AMD EPYC, Intel Xeon)."]}